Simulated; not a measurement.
{"formula": "HgCdSe2", "space_group": "Pmn2_1", "property": "Bader charges", "method": {"name": "r²SCAN+rVV10, with Bader's analysis of the density", "program": "our DFT code", "known_error": "In our tests on over 100 crystals, our DFT code's and VASP's mean charges of an element differed by 0.01 e in the median, and by about 0.3 e at most, in perchlorates, where our DFT code's match a calculation with all the electrons."}, "notes": ["Sites are numbered by element in the order of the structure's list, and are given only where an element's atoms differ by 0.05 e or more.", "A Bader charge is not an oxidation state: in a salt it's usually smaller, and in an alloy it also counts how the atoms share the space.", "Our own script averages the atoms' charges, and gives any maximum of the density on a bond between two like atoms of a non-metal or metalloid to those atoms.", "The values leave out spin–orbit coupling.", "The remaining notes are on the crystal's structure and ground state.", "With spin–orbit coupling a gap in r²SCAN+rVV10 is usually too narrow, so it needn't be nearer the real one than the gap without."], "caution": "The crystal's structure or ground state is in some doubt; see the notes after the results.", "values": {"mean_charges_e": {"Hg": 0.44, "Cd": 0.81, "Se": -0.62}, "charges_of_unlike_sites_e": {"Se1": -0.71, "Se2": -0.53}, "mean_basin_volumes_Å3": {"Hg": 27.2, "Cd": 22.2, "Se": 32.6}}, "structure": {"cell": {"a": 4.333, "b": 8.648, "c": 6.125}, "sites": [["Hg", "2a", 0, 0.1281, 0], ["Cd", "2a", 0, 0.6259, -0.0004], ["Se", "2a", 0, 0.3781, 0.2531], ["Se", "2a", 0, 0.8751, 0.2482]], "relaxed_in": "r²SCAN+rVV10", "starting_structure": "a calculated one from the Alexandria database"}, "ground_state": {"method": "r²SCAN+rVV10", "program": "our DFT code", "energy_above_hull_meV_per_atom": 16, "magnetic_order": "none"}, "notes_on_the_results": {"notes": ["The remaining notes are on the crystal's structure and ground state.", "In r²SCAN+rVV10, a gap as narrow as this crystal's is often half the real one, or less."]}, "run_times": {"this_property": ["Our DFT code, r²SCAN+rVV10 single point with Bader charges (8 atoms, 180 k-points): 24 s on 4 vCPUs (AMD EPYC)."]}}